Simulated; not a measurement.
{"formula": "TiO2", "space_group": "Pnma", "property": "spin–orbit splittings at the band edges", "method": {"name": "r²SCAN with spin–orbit coupling", "program": "dft", "known_error": "In our tests on 11 semiconductors with no atom heavier than tellurium, r²SCAN's split-off energies were typically 5% under the measured ones (in Carrier and Wei, arXiv:cond-mat/0403409), while its gaps are usually too narrow, and its spin splittings have had only one test against measurement (Sakano et al., arXiv:1205.3005)."}, "notes": ["The bands, and so the gap, were made self-consistent with spin–orbit coupling, with no atom moved.", "The crystal has an inversion, which with time reversal keeps every level twofold, so no band's spins are split.", "Coordinates of k are in the reciprocal axes of the conventional cell.", "The remaining notes are on the crystal's structure and ground state.", "A crystal with this formula and space group has been made, but this one began from another, predicted structure, and needn't have the same arrangement of atoms.", "In a wide-gap oxide of Ti, V, Nb, Ta, Mo or W, the gap in r²SCAN is typically 0 to 15% below the measured edge of absorption, by our tests."], "caution": "The crystal's structure or ground state is in some doubt; see the notes after the results.", "values": {"r²SCAN_gap_without_the_coupling_eV": 3.21, "r²SCAN_gap_with_the_coupling_eV": 3.2, "valence_top_at": "near k = (0.42, 0.08, 0)", "conduction_bottom_at": "Γ", "valence_spin_splitting_meV": 0, "valence_spin_splitting_coefficient_α_eV_Å": 0, "conduction_spin_splitting_meV": 0, "conduction_spin_splitting_coefficient_α_eV_Å": 0}, "measured": ["Measured on TiO2 (phase not stated): band gap 3.0 eV (298 K).", "Measured on TiO2 (TiO2(B)): band gap 3.0 eV (n-type)."], "structure": {"cell": {"a": 9.693, "b": 3, "c": 9.441}, "sites": [["Ti", "4c", -0.0227, 0.25, 0.1516], ["Ti", "4c", 0.2966, 0.25, 0.8976], ["O", "4c", 0.1036, 0.25, 0.9753], ["O", "4c", 0.1414, 0.25, 0.4873], ["O", "4c", 0.3063, 0.25, 0.2774], ["O", "4c", 0.4365, 0.25, 0.7428]], "relaxed_in": "r²SCAN", "starting_structure": "a calculated one from the Materials Project"}, "ground_state": {"method": "r²SCAN", "program": "dft", "energy_above_hull_meV_per_atom": 88, "magnetic_order": "none"}, "notes_on_the_results": {"notes": ["Without the coupling, neither edge is a threefold level that lies clear of the other bands, so no split-off energy is given.", "The remaining notes are on the crystal's structure and ground state.", "The crystal's relaxation moved far from the starting structure.", "The crystal lies 88 meV per atom above another structure of this formula, a measured one (COD 7206075) in space group I4_1/amd."]}, "run_times": {"this_property": ["r²SCAN+SOC single point with band energies (24 atoms, 32 k-points, with a search for the band edges over many further k-points): 35 s on 16 vCPUs (Intel Xeon)."]}}